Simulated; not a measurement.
{"property": "adsorption energy", "adsorbate": "NF3", "adsorbate_name": "nitrogen trifluoride", "adsorbate_formula": "F3N", "surface": "bare Cu₂O(111)", "series": ["Adsorption of fluorinating gases on bare Cu₂O(111), changing the gas", "Adsorption of the compounds MF3 on bare Cu₂O(111), changing the central atom M", "Adsorption of NF3 on bare oxides, changing the oxide"], "definition": "The energy of the slab with one adsorbate, less those of the relaxed clean slab and the free adsorbate, so that a negative one means binding. It has no zero-point, thermal or spin–orbit term.", "method": "Plane-wave PAW DFT, with a dipole correction and Gaussian smearing of 0.01 eV, extrapolated to none. r²SCAN+rVV10 relaxed the slabs at a cutoff of 570 eV with the Γ point. rev-vdW-DF2, RPBE-D3, HSE06-D3 and ωB97M-V are self-consistent single points on those structures, at 510 eV (570 for ωB97M-V). D3 is the dftd3 library's, with zero damping for RPBE and Becke–Johnson damping for HSE06. The free adsorbate is in a box, at Γ. The DFT code's cutoffs are the middle of a smooth edge, and its single points have its search for lower electronic states. The slab's runs have no spin, and that with the adsorbate was tested for a magnetic state.", "slab": "The slab was cut from the bulk crystal, with 4 trilayers, of which the lowest 2 are held. Its back is bare and relaxed. Its cell has 32 O and 64 Cu, and one adsorbate on one side, which is 0.81 per nm².", "search": "The learned potential PET-MAD with D3 and another learned potential proposed poses from 208 starts and 48 further moves. DFT took a few steps in 10 trials, and went on to relax 4. The search was for the whole molecule, and didn't look for its reactions, whose products may lie much lower. Starts were put in contact, so a barrier may lie between the gas and a structure here.", "known_errors": "Against 25 measured energies of small molecules on bare MgO, TiO₂ and ZnO, r²SCAN+rVV10 passed our check. It missed them by 0.12 eV on average (20% of their mean), always binding too strongly, and changes between like cases by 0.08 eV (23%). The other methods' errors in the energies were 9% in rev-vdW-DF2, 17% in RPBE-D3, 24% in HSE06-D3 and 19% in ωB97M-V. None of those adsorbates had F, so this case counts as unchecked. In 76 adsorptions of molecules on silicon and, less often, its oxide and nitride, mostly weak ones, the mean differences from our values corrected to CCSD(T) were 8% (0.05 eV) for r²SCAN+rVV10, 10% for rev-vdW-DF2, 12% for ωB97M-V, 15% for RPBE-D3 and 17% for HSE06-D3. In 70 random cases, two searches that were at least as thorough as this one differed by over 0.05 eV in five (by up to 1.2 eV, or about 50%), and in a sixth only one of them found a minimum with the molecule whole. So a lower structure is missed in a few per cent or more. In 25 cases, 1.3 to 2 times the area moved the energy by 0.02 eV on average (1%), and 0.19 at most. In 27 cases on nine crystalline faces, a slab half as thick again moved it by 0.01 eV on average (1%) and 0.08 at most, but on rutile TiO₂(110) the thickness moved it by up to 0.3 eV (12%).", "notes": ["This is the stoichiometric face, whose singly bonded Cu have sunk sideways, 1.6 Å from their sites, and move easily. A face without them may be more stable, and wasn't tried.", "Relaxed again without the adsorbate, the slab ended 0.11 eV below its first form in r²SCAN+rVV10, and the energies count from that lower one. The search was then made again on the lowered slab, and its counts are of that second one."], "adsorption_energy_eV": {"r²SCAN+rVV10": -0.63, "rev-vdW-DF2": -0.46, "RPBE-D3": -0.32, "HSE06-D3": -0.44, "ωB97M-V": -0.56}, "agreement": "The 5 functionals agree on the sign. They span 0.31 eV, or 49% of r²SCAN+rVV10's value.", "lower_product_from_another_start": {"about": "So in r²SCAN+rVV10 the whole adsorbate is at best metastable. The barrier to this wasn't calculated and may be high, and other products may lie lower.", "binding": "It is split into NO (with O from the slab, with no bond to the surface) and 3 × F (bonded to the surface's Cu). Within the adsorbate 3 F–N bonds opened. Within the slab 4 Cu–O bonds opened.", "energy_from_the_same_zero_eV": {"r²SCAN+rVV10": -3.66, "rev-vdW-DF2": -3.27, "RPBE-D3": -3.55, "HSE06-D3": -2.13, "ωB97M-V": -1.7}}, "log10_of_the_desorption_rate_per_s": {"about": "Only an estimate, which takes the binding energy for the barrier. Its prefactor of 1e16 per second is assumed, and could be off by two or three powers of ten. Each 0.1 eV of error in the energy is about another, and r²SCAN+rVV10 mostly binds too strongly, so the true rate is probably higher, and may lie outside the range. A reaction may come first.", "150 °C": {"r²SCAN+rVV10": 8, "range_over_the_functionals": [8, 12]}, "300 °C": {"r²SCAN+rVV10": 10, "range_over_the_functionals": [10, 13]}}, "in_r²SCAN+rVV10": {"geometry": {"about": "A bond here is a distance within 0.4 Å of the sum of two covalent radii, or 0.3 Å with H.", "binding": "Its N is bonded to 1 Cu of the surface.", "bonds_to_the_surface": {"adsorbate N (which had bonds to 3 F) to surface Cu (which had bonds to 1 O)": {"ang": [1.92], "bond_index_ICOBI": [0.34]}}, "height_of_its_lowest_N_over_the_outermost_O_ang": 1.37, "its_most_changed_bonds_free_and_adsorbed_ang": {"F–N": [[1.381, 1.387], [1.381, 1.376], [1.381, 1.384]]}, "angles_free_and_adsorbed_deg": {"at its bonded N": [[101.6, 101.6, 101.6], [101.8, 102.0, 102.2]]}, "largest_move_in_the_slab_but_for_H_ang": {"Cu": 0.75}, "shortest_distance_to_its_periodic_images_ang": 9.83}, "parts_of_the_energy_eV": {"straining_the_slab": 0.26, "straining_the_adsorbate": 0.0, "joining_the_two_in_those_shapes": -0.89}, "rVV10's_term_within_the_whole_eV": -0.22, "bader_charges_e": {"net_on_the_adsorbate's_atoms": -0.06, "at_its_closest_bonds_before_and_after": {"adsorbate N (which had bonds to 3 F)": [0.88, 0.75], "surface Cu (which had bonds to 1 O)": [0.33, 0.56]}}, "dipole_of_the_free_adsorbate_debye": 0.22, "shift_of_the_vacuum_level_on_adsorption_eV": -0.24, "vibrations": {"about": "Harmonic and unscaled. The slab is fixed but for atoms bonded to the adsorbate (unless 6.5 or more times as heavy as their partner), so some modes are partly the slab's. The zero-point change is with all of it fixed. The adsorbed list has only modes with over 12% of their kinetic energy on the adsorbate. Modes against the surface are rough, and those under 100 cm⁻¹ aren't listed.", "free_per_cm": [1048, 856, 853, 647, 484, 484], "adsorbed_per_cm": [922, 798, 777, 648, 478, 476, 290, 195, 186, 127], "change_of_zero_point_energy_on_adsorption_eV": 0.02}, "other_relaxed_structures": [{"binding": "No atom of it is within bonding distance of the surface, and it has no ordinary hydrogen bond.", "energy_from_the_same_zero_eV": -0.29}], "structure": {"about": "In Å, from the slab's nearest atom, with z along the outward normal.", "cell_ang": [[11.965, 0.0, 0.0], [-5.982, 10.362, 0.0], [0.0, 0.0, 26.0]], "adsorbate": ["N -0.09 -0.09 1.92", "F 0.87 0.61 2.61", "F -1.26 0.37 2.49", "F 0.02 -1.35 2.48"], "nearest_atoms_of_the_slab": ["Cu 0.00 0.00 0.00", "Cu 1.35 -2.31 -0.20", "Cu -2.13 2.16 -0.03", "O -0.64 2.95 0.58", "Cu 0.95 2.50 -0.15", "Cu 2.72 0.16 -0.18", "O 2.84 -1.53 0.45", "Cu -1.93 -2.73 -0.07", "O -0.21 -3.26 -0.46", "Cu -3.68 -0.56 -0.09", "O -0.56 0.03 -1.79", "O 2.69 1.99 -0.47"]}}, "orbital_levels_from_the_vacuum_eV": {"about": "A thin slab's edges differ from a thick crystal's, and may be those of either face. An empty level within 1.2 eV of the vacuum is left out.", "r²SCAN+rVV10": {"free_adsorbate": {"highest_filled": -9.03}, "clean_slab_on_the_mesh": {"highest_filled": -5.04, "lowest_empty": -4.18}, "with_the_adsorbate_on_the_mesh": {"highest_filled": -4.8, "lowest_empty": -3.89, "shares_of_those_on_the_adsorbate": [0.0, 0.0]}}, "HSE06": {"free_adsorbate": {"highest_filled": -10.1}, "clean_slab_on_the_mesh": {"highest_filled": -5.63, "lowest_empty": -3.61}, "with_the_adsorbate_on_the_mesh": {"highest_filled": -5.39, "lowest_empty": -3.31, "shares_of_those_on_the_adsorbate": [0.0, 0.0]}}}, "runs_below": "They are those on the slab with its adsorbate, and any that ran out of memory. The references' had like inputs, and are left out with their warnings. The first steps were stopped after six on purpose, which the DFT code can call a failure.", "run_times": ["relaxations with a learned potential, and not DFT, 2 runs (100 atoms): 16 to 19 s each on one shared H100.", "search for poses with the learned potential PET-MAD-S 1.6.0 and D3, 2 runs (100 atoms): 979 to 1,234 s each on 16 vCPUs (AMD EPYC).", "r²SCAN+rVV10 first steps from several poses in the DFT code, 6 runs (100 atoms): 196 to 718 s each on 8 vCPUs (AMD EPYC, Intel Xeon).", "r²SCAN+rVV10 relaxation, 8 runs (100 atoms): 40 to 234 s each on 8 vCPUs (AMD EPYC, Intel Xeon).", "r²SCAN+rVV10 forces at displaced structures, for vibrations, in the DFT code, 2 runs (100 atoms): 1,543 to 1,910 s each on 8 vCPUs (Intel Xeon).", "r²SCAN+rVV10 single point, 7 runs (100 atoms): 195 to 1,301 s each on 8 vCPUs (AMD EPYC, Intel Xeon).", "rev-vdW-DF2 and RPBE single points, 2 runs (100 atoms): 57 to 153 s each on 8 vCPUs (AMD EPYC, Intel Xeon).", "HSE06 single point, 2 runs (100 atoms): 728 to 885 s each on 8 vCPUs (AMD EPYC).", "ωB97M-V single point, 2 runs (100 atoms): 3,229 to 4,518 s each on 8 vCPUs (AMD EPYC, Intel Xeon)."]}